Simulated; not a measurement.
{"property": "binding energies and charge levels of a defect pair", "host": "monoclinic HfO₂", "formula": "HfO2", "space_group": "P2_1/c", "defect": "Ti on a site of Hf next to an interstitial Li", "symbol": "Ti_Hf–Li_i", "method": "The defects' values and the gaps are calculated by DFT, and not measured. The main ones are the hybrid HSE06's, with PBE0's and r²SCAN's beside them where those were obtained. The program is the DFT code, a plane-wave PAW code, at 420 eV, with one mean-value k-point in each supercell. In every functional the cell is held at r²SCAN's lattice, and the host's sites and the distances between them are r²SCAN's. At each charge r²SCAN relaxed many starts in the small cell (sites, bonds made or broken, spins and random moves), and the best of those in the main cell. HSE06 then relaxed the best few at the charges that might be stable, with further starts where a carrier might settle on one atom. PBE0, whose gap is wider, relaxed HSE06's lowest states again. Charged cells have Kumagai and Oba's correction (Phys. Rev. B 89, 195205), by our own code, with the static permittivity. Band edges are the perfect crystal's in the same functional, a hybrid's from a coarse mesh plus r²SCAN's change to a fine one, and they aren't shifted to the measured gap. As a check of the size, r²SCAN's lowest structures were relaxed again in the large cell. There is no spin–orbit coupling, dispersion term or vibrational energy. Each run's spin is collinear and fixed. Open shells with no net spin were tried only on dangling bonds in a covalent crystal, or where some moments had turned over by themselves. Holes on separate anions were mostly tried only with parallel spins, so their net spin is undecided.", "known_error": "Against 60 measured levels of pairs, most of them in Si and none a deep one in an oxide, this method's HSE06 missed by 0.09 eV on average and by at most 0.42, so close levels or spins may be in the wrong order, and 14 of the 60 came out metastable or at or beyond a band's edge. Against 18 measured binding energies HSE06 missed by 0.21 eV on average and by at most 0.74, nearly always binding too strongly. Other functionals' values weren't checked against measurements. Levels in wide-gap oxides and nitrides are probably less sure, since they move with the share of exact exchange. The large cell moved about 95% of r²SCAN's levels and bindings by 0.09 eV or less, though it tends to move a layered host's further. Searching 61 defects again, with three times the random moves, found a lower state in HSE06 for 5 of them, by 0.2 to 0.5 eV, and at 7 of 183 stable charges.", "definitions": "The two parts are nearest neighbours of their kinds of site, and an interstitial lies beside its partner or on an atom beside it. A binding energy is the separate parts' energy less the pair's, so it's positive where they attract. At a fixed charge the parts share it in the cheapest way that their counted states allow, which may leave a hole (h⁺) or an electron (e⁻) to the crystal. At a given Fermi level each has its own stable charge, and electrons come and go at that level. A neutral defect is the lowest of its neutral state and its charged ones with their carriers given to the crystal, at the band's edge or self-trapped. Each charge has the lowest sites, shape and spin that were found for it, so a level may join states on unlike sites. Levels are thermodynamic. Stable charges, structures and unlabelled values are HSE06's. A level at or just beyond an edge is of a localised state, and may lie inside the real gap, above all where HSE06's is too narrow. Another functional's values are for the same charges, from its own valence band, and may lie outside its own gap. They're left out where no such state was obtained in it, or its lowest isn't counted. A state isn't counted if a carrier has over 30% of its weight spread on the far half of the atoms, so shallow, hydrogen-like levels are missing, and such a donor or acceptor shows as charged across the gap. Nor is one in which the host breaks down at an extreme charge, by joining its anions with more holes than the parts bring or by further atoms leaving their sites, though most that have a milder charge's shape do count, as do most pairs with v_O at +2. Such states weren't searched in full. A state's energy is its cell's less the perfect cell's, with its electrons exchanged at the valence band's top and no reservoir for its atoms. Its nearest atoms are in Å from its middle. An atom's moment is the spin in its share of the cell, which can be a neighbour's dangling bond's. A small v is a vacancy.", "notes_with_values_in_HSE06_unless_they_name_another_method": ["Some of these results are doubtful; see the notes after them."], "band_gap_eV": {"HSE06": 5.69, "PBE0": 6.45, "r2SCAN": 4.59}, "binding_energies": {"at_fixed_charge": [{"reaction": "Ti_Hf(+1) + Li_i(+1) → Ti_Hf–Li_i(+2)", "binding_eV": {"HSE06": 0.34, "PBE0": 0.33}}, {"reaction": "Ti_Hf(0) + Li_i(+1) → Ti_Hf–Li_i(+1)", "binding_eV": {"HSE06": 0.4, "PBE0": 0.4, "r2SCAN": 0.37, "r2SCAN_in_the_large_cell": 0.36}}, {"reaction": "Ti_Hf(-1) + Li_i(+1) → Ti_Hf–Li_i(0)", "binding_eV": {"HSE06": 0.78, "PBE0": 0.78, "r2SCAN": 0.76, "r2SCAN_in_the_large_cell": 0.75}}, {"reaction": "Ti_Hf(-2) + Li_i(+1) → Ti_Hf–Li_i(-1)", "binding_eV": {"HSE06": 1.2, "PBE0": 1.2, "r2SCAN": 1.15, "r2SCAN_in_the_large_cell": 1.15}}], "by_fermi_level_in_HSE06": [{"fermi_level": "the host's own trapped hole's", "reaction": "Ti_Hf(+1) + Li_i(+1) → Ti_Hf–Li_i(+2)", "doubt": "Undecided, since in HSE06 it would move by +0.7 eV with the rearranged states that aren't counted.", "binding_eV": {"HSE06": 0.34}}, {"fermi_level": "mid-gap", "reaction": "Ti_Hf(0) + Li_i(+1) → Ti_Hf–Li_i(+1)", "binding_eV": {"HSE06": 0.4}}, {"fermi_level": "the conduction band's bottom", "reaction": "Ti_Hf(-2) + Li_i(-1) → Ti_Hf–Li_i(-1) + 2 e⁻", "binding_eV": {"HSE06": 0.66}}], "between_neutral_defects_in_HSE06": {"binding_eV": {"HSE06": 2.47}, "with_their_carriers_in_the_crystal": []}}, "stable_charges_in_HSE06": [2, 1, 0, -1], "charge_transition_levels": [{"transition": "(+2/+1)", "above_valence_band_eV": {"HSE06": 0.25, "PBE0": 0.63, "r2SCAN": -0.33, "r2SCAN_in_the_large_cell": -0.31}, "below_conduction_band_in_HSE06_eV": 5.44}, {"transition": "(+1/0)", "above_valence_band_eV": {"HSE06": 3.36, "PBE0": 3.73, "r2SCAN": 2.94, "r2SCAN_in_the_large_cell": 2.94}, "below_conduction_band_in_HSE06_eV": 2.33}, {"transition": "(0/-1)", "above_valence_band_eV": {"HSE06": 4.89, "PBE0": 5.29, "r2SCAN": 4.06, "r2SCAN_in_the_large_cell": 4.06}, "below_conduction_band_in_HSE06_eV": 0.8}], "parts_alone": {"Ti_Hf": {"stable_charges_in_HSE06": [1, 0, -1, -2], "charge_transition_levels": [{"transition": "(+1/0)", "above_valence_band_eV": {"HSE06": 0.31, "PBE0": 0.69}, "below_conduction_band_in_HSE06_eV": 5.38}, {"transition": "(0/-1)", "above_valence_band_eV": {"HSE06": 3.74, "PBE0": 4.12, "r2SCAN": 3.33, "r2SCAN_in_the_large_cell": 3.33}, "below_conduction_band_in_HSE06_eV": 1.95}, {"transition": "(-1/-2)", "above_valence_band_eV": {"HSE06": 5.31, "PBE0": 5.71, "r2SCAN": 4.45, "r2SCAN_in_the_large_cell": 4.45}, "below_conduction_band_in_HSE06_eV": 0.38}]}, "Li_i": {"stable_charges_in_HSE06": [1, -1], "charge_transition_levels": [{"transition": "(+1/-1)", "above_valence_band_eV": {"HSE06": 5.42, "PBE0": 5.82, "r2SCAN": 4.61, "r2SCAN_in_the_large_cell": 4.6}, "below_conduction_band_in_HSE06_eV": 0.27}], "levels_of_metastable_charges_between": [{"transition": "(+1/0)", "above_valence_band_eV": {"HSE06": 5.43, "PBE0": 5.83, "r2SCAN": 4.58, "r2SCAN_in_the_large_cell": 4.58}, "below_conduction_band_in_HSE06_eV": 0.26}, {"transition": "(0/-1)", "above_valence_band_eV": {"HSE06": 5.41, "PBE0": 5.81, "r2SCAN": 4.65, "r2SCAN_in_the_large_cell": 4.63}, "below_conduction_band_in_HSE06_eV": 0.28}]}}, "states": [{"method": "HSE06", "charge": 2, "stable_for_fermi_levels_eV": [0.0, 0.25], "net_spin_μB": 1, "structure": "One Ti lies 0.40 Å from a 7-fold site of Hf, with 6 O at 1.84 to 2.22 Å and 1 Li at 2.43 Å. One Li lies between the sites, with 5 O at 1.84 to 2.23 Å, 1 Ti at 2.43 Å and 1 Hf at 2.68 Å. Those two atoms are 2.43 Å apart. Its largest moments, in μB, are 0.75 on O.", "energy_eV": {"HSE06": 13015.254}, "of_which_Kumagai_Oba_correction_eV": 0.155, "nearest_atoms": ["Ti 0.52 0.19 -1.08", "Li -0.52 -0.19 1.08", "O -1.53 -1.63 1.61", "O -0.17 0.87 -2.65", "O -1.06 -0.83 -0.98", "O -1.00 0.84 2.59", "O 1.22 -0.97 0.68", "O -0.33 1.53 0.06", "O 2.08 1.33 -1.62", "O 1.63 -1.27 -1.91", "Hf -2.84 -0.20 2.42", "O 0.81 -1.35 3.33", "Hf 0.14 -2.84 1.95", "Hf 0.17 2.44 1.97", "O 1.95 1.44 1.14"], "next_state_found": {"method": "HSE06", "higher_by_eV": {"HSE06": 0.1}, "net_spin_μB": 1, "structure": "One Ti lies on a 7-fold site of Hf, with 7 O at 1.90 to 2.21 Å and 1 Li at 2.44 Å. One Li lies between the sites, with 5 O at 1.82 to 2.15 Å, 1 Ti at 2.44 Å and 2 Hf at 2.67 to 2.79 Å. Those two atoms are 2.44 Å apart. Its largest moments, in μB, are 0.79 on O and 0.13 on O."}}, {"method": "HSE06", "charge": 1, "stable_for_fermi_levels_eV": [0.25, 3.36], "net_spin_μB": 0, "structure": "One Ti lies 0.30 Å from a 7-fold site of Hf, with 7 O at 1.86 to 2.61 Å and 1 Li at 2.39 Å. One Li lies between the sites, with 5 O at 1.83 to 2.19 Å, 1 Ti at 2.39 Å and 2 Hf at 2.66 to 2.83 Å. Those two atoms are 2.39 Å apart.", "energy_eV": {"HSE06": 13015.5}, "of_which_Kumagai_Oba_correction_eV": -0.009, "nearest_atoms": ["Ti 0.55 0.25 -1.03", "Li -0.55 -0.25 1.03", "O -1.55 -1.68 1.58", "O -0.15 0.85 -2.64", "O -1.00 0.80 2.53", "O -0.50 1.54 -0.04", "O -1.04 -0.85 -1.01", "O 1.16 -1.14 0.65", "O 2.09 1.31 -1.71", "O 1.63 -1.29 -1.95", "O 1.81 1.34 0.98", "Hf -2.84 -0.22 2.38", "Hf 0.17 -2.85 1.89", "O 0.80 -1.35 3.27", "Hf 0.22 2.38 1.89"], "next_state_found": {"method": "HSE06", "higher_by_eV": {"HSE06": 0.12}, "net_spin_μB": 0, "structure": "One Li lies between the sites, with 4 O at 1.77 to 1.94 Å, 1 Ti at 2.48 Å and 3 Hf at 2.71 to 2.77 Å. One Ti lies on a 7-fold site of Hf, with 7 O at 1.81 to 2.48 Å and 1 Li at 2.48 Å. Those two atoms are 2.48 Å apart."}}, {"method": "HSE06", "charge": 0, "stable_for_fermi_levels_eV": [3.36, 4.89], "net_spin_μB": 1, "structure": "One Ti lies on a 7-fold site of Hf, with 7 O at 2.02 to 2.41 Å and 1 Li at 2.31 Å. One Li lies between the sites, with 5 O at 1.86 to 2.10 Å, 1 Ti at 2.31 Å and 1 Hf at 2.66 Å. Those two atoms are 2.31 Å apart. Its largest moments, in μB, are 0.87 on Ti.", "energy_eV": {"HSE06": 13018.856}, "of_which_Kumagai_Oba_correction_eV": 0, "nearest_atoms": ["Ti 0.64 0.22 -0.94", "Li -0.64 -0.22 0.94", "O -1.59 -1.68 1.60", "O -1.04 0.79 2.53", "O -0.19 0.89 -2.65", "O -1.12 -0.83 -0.96", "O 2.15 1.36 -1.74", "O 1.15 -1.22 0.69", "O -0.60 1.66 0.00", "O 1.65 -1.33 -1.95", "O 1.74 1.29 0.92", "Hf -2.88 -0.22 2.38", "Hf 0.16 2.38 1.85", "Hf 0.14 -2.83 1.89", "O 0.77 -1.34 3.29"], "next_state_found": {"method": "HSE06", "higher_by_eV": {"HSE06": 0.24}, "net_spin_μB": 1, "structure": "One Li lies between the sites, with 4 O at 1.77 to 1.95 Å, 1 Ti at 2.41 Å and 3 Hf at 2.68 to 2.80 Å. One Ti lies on a 7-fold site of Hf, with 7 O at 1.96 to 2.37 Å and 1 Li at 2.41 Å. Those two atoms are 2.41 Å apart. Its largest moments, in μB, are 0.87 on Ti."}}, {"method": "HSE06", "charge": -1, "stable_for_fermi_levels_eV": [4.89, 5.69], "net_spin_μB": 2, "structure": "One Li lies between the sites, with 5 O at 1.88 to 2.13 Å, 1 Ti at 2.31 Å and 1 Hf at 2.67 Å. One Ti lies on a 7-fold site of Hf, with 7 O at 2.09 to 2.38 Å and 1 Li at 2.31 Å. Those two atoms are 2.31 Å apart. Its largest moments, in μB, are 1.57 on Ti.", "energy_eV": {"HSE06": 13023.746}, "of_which_Kumagai_Oba_correction_eV": 0.194, "nearest_atoms": ["Li -0.70 0.23 0.89", "Ti 0.70 -0.23 -0.89", "O -1.61 1.71 1.64", "O -1.20 0.87 -0.92", "O -1.05 -0.76 2.57", "O -0.65 -1.66 0.07", "O -0.17 -0.86 -2.67", "O 1.15 1.29 0.77", "O 2.28 -1.39 -1.80", "O 1.69 1.41 -1.94", "O 1.75 -1.28 0.97", "Hf -2.89 0.25 2.42", "Hf 0.13 -2.35 1.89", "Hf 0.13 2.85 1.92", "Hf -2.35 2.39 -0.27"], "next_state_found": {"method": "HSE06", "higher_by_eV": {"HSE06": 0.36}, "net_spin_μB": 2, "structure": "One Li lies between the sites, with 4 O at 1.77 to 1.94 Å, 1 Ti at 2.38 Å and 3 Hf at 2.69 to 2.83 Å. One Ti lies on a 7-fold site of Hf, with 7 O at 2.07 to 2.35 Å and 1 Li at 2.38 Å. Those two atoms are 2.38 Å apart. Its largest moments, in μB, are 1.58 on Ti."}}, {"method": "HSE06", "charge": -2, "stable_for_fermi_levels_eV": null, "net_spin_μB": 1, "structure": "One Li lies between the sites, with 4 O at 1.79 to 1.97 Å, 1 Ti at 2.41 Å and 4 Hf at 2.67 to 2.84 Å. One Ti lies on a 7-fold site of Hf, with 7 O at 2.08 to 2.30 Å and 1 Li at 2.41 Å. Those two atoms are 2.41 Å apart. Its largest moments, in μB, are 1.58 on Ti, -0.22 on Hf, -0.13 on Hf and -0.11 on Li.", "energy_eV": {"HSE06": 13029.877}, "of_which_Kumagai_Oba_correction_eV": 0.546}, {"method": "HSE06", "charge": -3, "stable_for_fermi_levels_eV": null, "net_spin_μB": 0, "structure": "One Ti lies 0.68 Å from a 7-fold site of Hf, with 6 O at 1.96 to 2.62 Å, 1 Li at 2.49 Å and 1 Hf at 2.63 Å. One Li lies between the sites, with 5 O at 1.92 to 2.17 Å, 1 Ti at 2.49 Å and 1 Hf at 2.84 Å. Those two atoms are 2.49 Å apart.", "energy_eV": {"HSE06": 13036.284}, "of_which_Kumagai_Oba_correction_eV": 1.12}], "search": {"charges_tried": [-3, -2, -1, 0, 1, 2, 3], "r2SCAN_relaxations_in_the_small_cell": 417, "r2SCAN_relaxations_in_the_main_cell": 44, "HSE06_relaxations": 30}, "host_crystal": {"lattice": "relaxed in r²SCAN", "primitive_cell_Å": ["5.1140 0.0000 -0.0063", "0.0000 5.1815 0.0000", "-0.8642 0.0000 5.2243"], "atoms_Å": ["Hf 0.8923 0.2168 1.5230", "Hf 3.3574 4.9648 3.6950", "Hf 3.7896 2.8075 1.0828", "Hf 0.4602 2.3740 4.1351", "O -0.1845 3.8465 2.7241", "O 4.4343 1.3350 2.4938", "O 4.0022 1.2557 5.1060", "O 0.2476 3.9258 0.1120", "O 1.6318 0.8613 3.4243", "O 2.6180 4.3202 1.7937", "O 2.1859 3.4521 4.4058", "O 2.0639 1.7294 0.8121"], "static_permittivity_in_r2SCAN_xx_yy_zz": [19.8, 18.3, 15.0], "supercells": {"small": {"atoms": 96, "nearest_image_Å": 10.6}, "main": {"atoms": 144, "nearest_image_Å": 12.4, "matrix": [[-1, 2, -1], [1, 2, 1], [2, -1, -1]], "k_point": [0.23, -0.23, -0.208]}, "large": {"atoms": 288, "nearest_image_Å": 15.9}}}, "notes_on_the_results": {"notes_with_values_in_HSE06_unless_they_name_another_method": ["Ti_Hf–Li_i(+3) has a state in which atoms of the host have joined or left their sites to take the further holes, which isn't counted. It would lie under the less positive charges for a Fermi level below 0.52 eV.", "Li_i(-1) has more electrons than such parts usually hold, near the conduction band, so some may be the host's own.", "In HSE06 the host traps a hole by itself, 0.10 eV from the band's edge, so a further one that a defect holds no more than 0.05 eV deeper isn't counted."]}, "run_times": ["search of many r²SCAN relaxations, four at a time, in the small cell, 10 runs (96 to 97 atoms): 1,681 to 6,963 s each on 16 vCPUs (AMD EPYC).", "r²SCAN relaxation, in the main cell, 45 runs: 79 to 525 s each on 8 vCPUs (AMD EPYC, Intel Xeon).", "HSE06 band edges, in the primitive cell (12 atoms): 17 s on 32 vCPUs (AMD EPYC).", "r²SCAN band edges, in the primitive cell, 2 runs (12 atoms): 8 to 42 s each on 32 vCPUs (AMD EPYC).", "HSE06 relaxation, in the main cell, 31 runs: 7 to 40 s each on one H100.", "r²SCAN relaxation, in the large cell: 94 s on 32 vCPUs (AMD EPYC).", "r²SCAN relaxation, in the large cell, 4 runs: 8 to 16 s each on one H100.", "PBE0 relaxation, in the main cell, 5 runs: 6 to 17 s each on one H100.", "PBE0 band edges, in the primitive cell (12 atoms): 15 s on 32 vCPUs (AMD EPYC)."]}